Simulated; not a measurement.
{"formula": "V2Ru3Ga", "space_group": "P4/mmm", "property": "Mössbauer parameters", "of": {"nucleus": "99Ru"}, "method": {"name": "r²SCAN", "program": "dft", "known_error": "In our tests its isomer shifts missed 11 measured ones by 0.06 mm/s on average, of a range of 1.9."}, "notes": ["The parameters are for atoms at rest. Velocities are for the γ ray of 89.4 keV. The coupling is eQVzz, for the excited level's tabulated quadrupole moment Q of +231 mb (Stone, IAEA, INDC(NDS)-0833, 2021). A site's number counts its element's sites in the structure's order.", "The hyperfine field rests on the calculated magnetic order, leaves out its orbital and dipolar parts, which can be as large, and isn't given as a value. In our tests on two oxides, with parallel spins, it was 0.9 and 2.9 times the measured one.", "The isomer shift is against Ru metal, from the density at the nucleus by a straight line that is fitted to the measured shifts of 11 sites. Four of those are complex ions, which we calculated in salts of our own choice. We haven't compared this nucleus's calculated couplings with measured ones.", "The gradients are those of the magnetic state, whose order, uneven filling of the orbitals or slight distortion can give a site a gradient or an asymmetry that the structure's symmetry forbids."], "caution": "The crystal's structure or ground state is in some doubt; see the notes after the results.", "structure": {"cell": {"a": 2.992, "c": 8.963}, "sites": [["V", "2g", 0, 0, 0.1693], ["Ru", "1c", 0.5, 0.5, 0], ["Ru", "2h", 0.5, 0.5, 0.3283], ["Ga", "1b", 0, 0, 0.5]], "relaxed_in": "r²SCAN", "starting_structure": "a calculated one from the Alexandria database"}, "values": {"sites": {"Ru1": {"isomer_shift_mm_per_s": 0.07, "quadrupole_coupling_mm_per_s": -0.1, "Vzz_1e21_V_per_m2": -1.33, "asymmetry": 0, "Vzz_axis": "along c", "contact_hyperfine_field_T": null}, "Ru2": {"isomer_shift_mm_per_s": -0.23, "quadrupole_coupling_mm_per_s": -0.19, "Vzz_1e21_V_per_m2": -2.5, "asymmetry": 0, "Vzz_axis": "along c", "contact_hyperfine_field_T": null}}, "mean_isomer_shift_mm_per_s": -0.13}, "ground_state": {"method": "r²SCAN", "program": "dft", "energy_above_hull_meV_per_atom": 43, "magnetic_order": "ferromagnetic", "kind_of_order_is_decided_in_this_method": false}, "notes_on_the_results": {"notes": ["At Ru1 the calculation gives a contact hyperfine field of −3.6 T, counted as positive along the crystal's net spin moment.", "At Ru2 the calculation gives a contact hyperfine field of +1.8 T, counted as positive along the crystal's net spin moment.", "By Löwdin's projections, Ru1's d orbitals hold 7.32 electrons, and dxy + dx²−y² − (dxz + dyz)/2 − dz² is +0.02, with z along the axis of Vzz; Ru2's d orbitals hold 7.43 electrons, and dxy + dx²−y² − (dxz + dyz)/2 − dz² is −0.04, with z along the axis of Vzz. These counts move charge from anions to cations, so they compare only between sites with like neighbours, and to about 0.03 electron. A positive imbalance makes Vzz more positive, but uneven p orbitals, which aren't counted, often outweigh it.", "The remaining notes are on the crystal's structure and ground state.", "The magnetic order is undecided, since the lowest states are too close to rank with confidence. DFT often gives a metal weak moments that the real one lacks, so this one's may not be real."]}, "run_times": {"this_property": ["r²SCAN single point with electric field gradients, 2 runs (6 atoms, spin-polarised): 34 s (2,250 k-points) and 46 s (4,704 k-points) on 16 vCPUs (AMD EPYC).", "r²SCAN single point (6 atoms, 1,152 k-points, spin-polarised): 64 s on 4 vCPUs (AMD EPYC).", "Together these used 26 vCPU-minutes."]}}